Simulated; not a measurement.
{"formula": "La6PdAu", "space_group": "I4/mmm", "property": "Mössbauer parameters", "of": {"nucleus": "197Au"}, "method": {"name": "r²SCAN", "program": "dft", "known_error": "Those of linear gold(I) were 11 to 38% too small, and those of square-planar gold(III) up to 1.9 mm/s off, most of all where the measured one is near zero."}, "notes": ["Spin–orbit coupling is left out, which can move the gradients at and beside Au. In our tests it moved some heavy elements' by next to nothing, and Bi's in Bi₂Se₃ by over half.", "The line was fitted to shifts from −1.47 to +2.45 mm/s, so one outside that range may be further off."], "values": {"sites": {"Au": {"isomer_shift_mm_per_s": null, "quadrupole_splitting_mm_per_s": -0.49, "Vzz_1e21_V_per_m2": -4.66, "asymmetry": 0, "Vzz_axis": "along c"}}}, "structure": {"cell": {"a": 5.344, "c": 16.977}, "sites": [["La", "4e", 0, 0, 0.227], ["La", "8g", 0, 0.5, 0.1047], ["Pd", "2a", 0, 0, 0], ["Au", "2b", 0, 0, 0.5]], "relaxed_in": "r²SCAN", "starting_structure": "a calculated one from the Alexandria database"}, "ground_state": {"method": "r²SCAN", "program": "dft", "energy_above_hull_meV_per_atom": 82, "magnetic_order": null}, "notes_on_the_results": {"notes": ["The parameters are for atoms at rest. Velocities are for the γ ray of 77.3 keV. The splitting has the sign of eQVzz, for the ground level's tabulated quadrupole moment Q of +547 mb (Stone, IAEA, INDC(NDS)-0833, 2021).", "At Au the isomer shift comes out as +7.50 mm/s.", "By Löwdin's projections in the DFT code, Au's d orbitals hold 9.58 electrons, and dxy + dx²−y² − (dxz + dyz)/2 − dz² is 0.00, with z along the axis of Vzz. These counts move charge from anions to cations, so they compare only between sites with like neighbours, and to about 0.03 electron. A positive imbalance makes Vzz more positive, but uneven p orbitals, which aren't counted, often outweigh it.", "The isomer shift is against a source in Pt, from the density at the nucleus by a straight line that is fitted to the measured shifts of 12 sites. It misses those by nearly a fifth of their range, so the shift isn't given as a value."]}, "run_times": {"this_property": ["r²SCAN single point with electric field gradients (8 atoms, 1,728 k-points): 98 s on 4 vCPUs (Intel Xeon).", "r²SCAN single point with electric field gradients on a coarser k-mesh as a check (8 atoms, 800 k-points): 86 s on 4 vCPUs (Intel Xeon).", "r²SCAN single point (8 atoms, 392 k-points): 18 s on 4 vCPUs (AMD EPYC).", "Together these used 13 vCPU-minutes."]}}